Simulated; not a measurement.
{"formula": "Sr3Fe2TeO9", "space_group": "P-3c1", "property": "effective masses", "method": {"name": "r²SCAN+U without spin–orbit coupling or phonons, as the bare bands' conductivity masses, averaged over each edge's carriers at 300 K", "program": "The DFT code and BoltzTraP2 26.3.1"}, "notes": ["A carrier's mass is the harmonic mean over directions.", "The distance to the next band is the least at one k-point, among the states within 0.1 eV of the edge.", "The moments are held in their order, which a real crystal may have lost at 300 K. Another order, even of nearly the same energy, can halve or double a heavy mass.", "These masses can depend strongly on the U, and with the same U two codes differed by a quarter in one of our tests. Real carriers in such a crystal may hop as small polarons, which are left out.", "The remaining notes are on the crystal's structure and ground state.", "In our tests on oxides, the gap in r²SCAN with a U missed measured ones by 0.5 eV on average, and was about as often too wide as too narrow.", "r²SCAN+U can choose the wrong magnetic order, or give one to a crystal that really has none."], "caution": "Some of these results are doubtful; see the notes after them.", "values": {"electron_mass_mₑ": 4.0, "electron_masses_by_direction_mₑ": {"in the ab plane": 3.1, "along c": 9.3}, "electron_density_of_states_mass_mₑ": 4.8, "effective_density_of_conduction_states_at_300_K_per_cm3": 2.6e+20, "conduction_bottom_at": "Γ", "distance_to_the_next_conduction_band_of_its_spin_eV": 0.0, "hole_mass_mₑ": 3.6, "hole_masses_by_direction_mₑ": {"in the ab plane": 3.3, "along c": 4.5}, "hole_density_of_states_mass_mₑ": 5.5, "effective_density_of_valence_states_at_300_K_per_cm3": 3.3e+20, "valence_top_at": "Γ", "distance_to_the_next_valence_band_of_its_spin_eV": 0.0}, "structure": {"cell": {"a": 5.596, "c": 13.686}, "sites": [["Sr", "2a", 0, 0, 0.25], ["Sr", "4d", "1/3", "2/3", 0.0886], ["Fe", "4d", "1/3", "2/3", 0.3246], ["Te", "2b", 0, 0, 0], ["O", "6f", 0.4642, 0, 0.25], ["O", "12g", 0.1238, 0.3227, 0.9197]], "relaxed_in": "r²SCAN+U (U = 2.5 eV on Fe)", "starting_structure": "a calculated one from the Open Quantum Materials Database"}, "ground_state": {"method": "r²SCAN+U", "program": "dft", "energy_above_hull_meV_per_atom": 0, "magnetic_order": "antiferromagnetic"}, "notes_on_the_results": {"notes": ["Two bands of one spin meet at the valence top, to within 5 meV."], "on_the_method": {"known_error": "We have no test on magnets or on bands as narrow as its electrons' and holes', whose masses depend strongly on the functional and the U, and whose real carriers often hop as small polarons."}}, "run_times": {"this_property": ["r²SCAN+U single point with band energies, 6 runs (30 atoms, 144 k-points, spin-polarised): from 34 s (bands at 19 k-points) to 5.2 min (bands at 320 k-points) on 16 vCPUs, summing to 16 min.", "BoltzTraP2, band interpolation and Boltzmann transport (30 atoms, 34 bands, 420 irreducible k-points): 23 s on 4 vCPUs (AMD EPYC).", "Together these used 4.4 vCPU-hours."]}}